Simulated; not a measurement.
{"formula": "C5H4CdN10", "space_group": "P-1", "property": "band gap under pressure", "method": {"name": "r²SCAN+rVV10, from cells of slightly less and more volume with the shape and atoms relaxed, at 0 K", "program": "dft", "known_error": "In our tests of r²SCAN on nine mostly stiff crystals without moments, the gap's dE/d ln V was on average 1.0 eV from the measured one and its dE/dP 7 meV per GPa, though a soft crystal's error per GPa can be many times that."}, "notes": ["Its molecules, chains or layers are only weakly bound to one another, so the modulus, and any slope per GPa, is rough.", "The remaining notes are on the crystal's structure and ground state.", "r²SCAN makes azides too stable beside N₂. So an azide can seem stable though the real one would release energy by giving off N₂.", "The gap in r²SCAN+rVV10 is typically 20 to 30% too narrow, by our tests."], "caution": "Some of these results are doubtful; see the notes after them.", "values": {"gap_slope_with_pressure_meV_per_GPa": null, "gap_slope_with_log_volume_eV": null, "least_direct_gap_slope_with_log_volume_eV": -0.99, "hydrostatic_bulk_modulus_GPa": 15.2}, "structure": {"cell": {"a": 3.58, "b": 11.206, "c": 11.719, "alpha": 73.2, "beta": 80.84, "gamma": 88.84}, "sites": [["Cd", "2i", 0.1639, -0.0034, 0.1381], ["C", "2i", 0.1098, 0.3712, 0.3778], ["C", "2i", 0.0908, 0.2305, 0.2599], ["C", "2i", 0.017, 0.5407, 0.7145], ["C", "2i", 0.0865, 0.5732, 0.8168], ["C", "2i", 0.291, 0.0703, 0.3788], ["N", "2i", 0.0373, 0.6863, 0.8301], ["N", "2i", 0.1641, 0.2566, 0.3625], ["N", "2i", 0.1717, 0.1108, 0.271], ["N", "2i", 0.2922, 0.154, 0.4389], ["N", "2i", 0.2693, 0.8928, 0.9829], ["N", "2i", 0.316, 0.7823, 0.027], ["N", "2i", 0.3743, 0.1277, 0.7696], ["N", "2i", 0.3693, 0.6798, 0.0703], ["N", "2i", 0.4525, 0.2259, 0.6944], ["N", "2i", 0.5345, 0.3198, 0.6224], ["H", "2i", 0.1756, 0.3839, 0.4605], ["H", "2i", 0.0639, 0.4472, 0.708], ["H", "2i", 0.1893, 0.5035, 0.8896], ["H", "2i", 0.3828, 0.9762, 0.4142]], "relaxed_in": "r²SCAN+rVV10", "starting_structure": "a measured one from the Crystallography Open Database"}, "ground_state": {"method": "r²SCAN+rVV10", "program": "dft", "energy_above_hull_meV_per_atom": 318, "band_gap_eV": 2.74, "magnetic_order": "none"}, "notes_on_the_results": {"notes": ["With 2% less and more volume (steps of 0.02 in ln V), and the shape and atoms relaxed, the pressure changes by +0.34 and −0.27 GPa, which is a bulk modulus of 15.2 GPa. Each 1% of volume changes a by 0.23%, b by 0.29% and c by 0.51%, and the angles too.", "The r²SCAN+rVV10 gap changes by +14 meV when squeezed and by −47 meV when stretched. Those make no single slope, as the bottom of the conduction bands moves to another k-point when stretched. The squeezed side alone gives a dE/d ln V of −0.69 eV and the stretched side −2.36, and neither counts as a result.", "The least direct gap changes by +16 meV when squeezed and by −24 meV when stretched, so its dE/d ln V is −0.99 eV and its dE/dP is 65.5 meV per GPa.", "A slope of under 1 eV in the volume is within the method's error, so even its sign is unsure.", "The remaining notes are on the crystal's structure and ground state.", "The crystal's relaxation moved far from the starting structure.", "Its volume ends 6% smaller than in the measured structure from which it began. The calculation leaves out thermal and zero-point expansion."]}, "run_times": {"this_property": ["r²SCAN+rVV10 relaxation in a fixed cell, 11 runs (40 atoms, 96 k-points): from 24 s (1 step) to 80 s (10 steps) on 16 vCPUs, summing to 11 min.", "r²SCAN+rVV10 single point with band energies, 3 runs (40 atoms, 24 k-points): from 13 s to 18 s (both of those: bands at 43 k-points) on 16 vCPUs (AMD EPYC), summing to 46 s.", "Together these used 3.1 vCPU-hours."]}}